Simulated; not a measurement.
{"series": "The ions of MoBr(CO)ₙ, in the gas", "what_changes": "the number of CO ligands, n", "about": "These values are gathered from the members' own records, and the series may have further members that aren't given here. A pair of members is compared in the methods that have both. The methods disagree on it if two put it in opposite orders, each by more than any stated margin, and it's otherwise too close to tell if one is within that margin. Signs are counted likewise. A percentage is null where the mean size is within the margin. Agreement between methods doesn't show that they're right.", "quantities": [{"quantity": "the vertical ionisation energy, in eV", "methods_and_checks": ["Single points in PySCF, in a triple-zeta basis with diffuse functions (quadruple zeta for CCSD(T)), on ωB97X-D3(BJ) structures, with a shared spin–orbit shift and, unless the value is vertical, zero-point energy. A member may never have been made. The check that follows covers only the members that are marked as within it. On 24 measured vertical ionisation energies of transition metals' compounds (d⁰ and d¹⁰ halides and oxides, metallocenes and two carbonyls), ωB97M-V is off by a mean of 0.22 eV (2.3%), which passes the limit of 5% that was set beforehand, as do its trends."], "members": [{"member": "MoBr", "note": "The spin–orbit shift, which is only rough for a transition metal's ions, is 0.11 eV for this value.", "ωB97M-V": 7.99, "PBE0-D3(BJ)": 8.12, "r²SCAN-D4": 8.26, "B2GP-PLYP-D3(BJ)": 8.01, "CCSD(T)": 8.12}, {"member": "MoBr(CO)", "ωB97M-V": 8.25, "PBE0-D3(BJ)": 8.4, "r²SCAN-D4": 8.54, "B2GP-PLYP-D3(BJ)": 8.32, "CCSD(T)": 8.41}, {"member": "MoBr(CO)2", "note": "The methods disagree on the spin of MoBr(CO)2: the doublet is lower in B2GP-PLYP-D3(BJ), by up to 0.06 eV. The relaxed MoBr(CO)2 is taken as the quartet in every method.", "ωB97M-V": 8.4, "PBE0-D3(BJ)": 8.44, "r²SCAN-D4": 8.41, "B2GP-PLYP-D3(BJ)": 8.47, "CCSD(T)": 8.39}, {"member": "MoBr(CO)3", "ωB97M-V": 8.65, "PBE0-D3(BJ)": 8.71, "r²SCAN-D4": 8.69, "B2GP-PLYP-D3(BJ)": 8.82, "CCSD(T)": 8.73}, {"member": "MoBr(CO)4", "ωB97M-V": 8.32, "PBE0-D3(BJ)": 8.41, "r²SCAN-D4": 8.43, "B2GP-PLYP-D3(BJ)": 8.47}], "agreement": {"margin": 0.05, "all methods": {"on_each_member's_sign": {"agree": 5, "disagree": 0}, "on_each_pair's_order": {"agree": 7, "disagree": 2, "too_close_to_tell": 1}}, "PBE0-D3(BJ) against ωB97M-V": {"on_each_member's_sign": {"agree": 5, "disagree": 0}, "on_each_pair's_order": {"agree": 7, "disagree": 0, "too_close_to_tell": 3}, "mean_difference": 0.094, "mean_absolute_difference_as_percent_of_the_mean_size": 1.1, "mean_absolute_difference_in_changes_between_members_as_percent_of_their_mean_size": 19.7}, "r²SCAN-D4 against ωB97M-V": {"on_each_member's_sign": {"agree": 5, "disagree": 0}, "on_each_pair's_order": {"agree": 7, "disagree": 2, "too_close_to_tell": 1}, "mean_difference": 0.144, "mean_absolute_difference_as_percent_of_the_mean_size": 1.7, "mean_absolute_difference_in_changes_between_members_as_percent_of_their_mean_size": 53.7}, "B2GP-PLYP-D3(BJ) against ωB97M-V": {"on_each_member's_sign": {"agree": 5, "disagree": 0}, "on_each_pair's_order": {"agree": 9, "disagree": 0, "too_close_to_tell": 1}, "mean_difference": 0.096, "mean_absolute_difference_as_percent_of_the_mean_size": 1.2, "mean_absolute_difference_in_changes_between_members_as_percent_of_their_mean_size": 25.9}, "CCSD(T) against ωB97M-V": {"on_each_member's_sign": {"agree": 4, "disagree": 0}, "on_each_pair's_order": {"agree": 5, "disagree": 0, "too_close_to_tell": 1}, "mean_difference": 0.09, "mean_absolute_difference_as_percent_of_the_mean_size": 1.1, "mean_absolute_difference_in_changes_between_members_as_percent_of_their_mean_size": 26.3}}}, {"quantity": "the adiabatic ionisation energy, in eV", "methods_and_checks": ["Single points in PySCF, in a triple-zeta basis with diffuse functions (quadruple zeta for CCSD(T)), on ωB97X-D3(BJ) structures, with a shared spin–orbit shift and, unless the value is vertical, zero-point energy. A member may never have been made. Each ion has the lowest form that any start reached. Other isomers weren't searched for, and may lie lower. The check that follows covers only the members that are marked as within it. On 23 measured adiabatic ionisation energies of transition metals' compounds (small oxides, carbonyls, Cp compounds and three monofluorides), ωB97M-V is off by a mean of 0.22 eV (2.9%), which passes the limit of 5% that was set beforehand, as do its trends."], "members": [{"member": "MoBr", "note": "The spin–orbit shift, which is only rough for a transition metal's ions, is 0.10 eV for this value.", "ωB97M-V": 7.95, "PBE0-D3(BJ)": 8.08, "r²SCAN-D4": 8.23, "B2GP-PLYP-D3(BJ)": 7.98, "CCSD(T)": 8.1}, {"member": "MoBr(CO)", "ωB97M-V": 7.89, "PBE0-D3(BJ)": 8.0, "r²SCAN-D4": 8.08, "B2GP-PLYP-D3(BJ)": 7.9, "CCSD(T)": 7.99}, {"member": "MoBr(CO)2", "note": "The methods disagree on the spin of MoBr(CO)2: the doublet is lower in B2GP-PLYP-D3(BJ), by up to 0.06 eV. The relaxed MoBr(CO)2 is taken as the quartet in every method. The quintet of MoBr(CO)2⁺ lies too close to its triplet to be sure of its spin.", "ωB97M-V": 7.76, "PBE0-D3(BJ)": 7.84, "r²SCAN-D4": 7.82, "B2GP-PLYP-D3(BJ)": 7.78, "CCSD(T)": 7.84}, {"member": "MoBr(CO)3", "ωB97M-V": 8.11, "PBE0-D3(BJ)": 8.37, "r²SCAN-D4": 8.46, "B2GP-PLYP-D3(BJ)": 8.45, "CCSD(T)": 8.31}, {"member": "MoBr(CO)4", "note": "The triplet of MoBr(CO)4⁺ lies too close to its singlet to be sure of its spin.", "ωB97M-V": 7.91, "PBE0-D3(BJ)": 7.97, "r²SCAN-D4": 8.03, "B2GP-PLYP-D3(BJ)": 7.94}], "agreement": {"margin": 0.05, "all methods": {"on_each_member's_sign": {"agree": 5, "disagree": 0}, "on_each_pair's_order": {"agree": 8, "disagree": 0, "too_close_to_tell": 2}}, "PBE0-D3(BJ) against ωB97M-V": {"on_each_member's_sign": {"agree": 5, "disagree": 0}, "on_each_pair's_order": {"agree": 8, "disagree": 0, "too_close_to_tell": 2}, "mean_difference": 0.128, "mean_absolute_difference_as_percent_of_the_mean_size": 1.6, "mean_absolute_difference_in_changes_between_members_as_percent_of_their_mean_size": 59.2}, "r²SCAN-D4 against ωB97M-V": {"on_each_member's_sign": {"agree": 5, "disagree": 0}, "on_each_pair's_order": {"agree": 8, "disagree": 0, "too_close_to_tell": 2}, "mean_difference": 0.2, "mean_absolute_difference_as_percent_of_the_mean_size": 2.5, "mean_absolute_difference_in_changes_between_members_as_percent_of_their_mean_size": 97.4}, "B2GP-PLYP-D3(BJ) against ωB97M-V": {"on_each_member's_sign": {"agree": 5, "disagree": 0}, "on_each_pair's_order": {"agree": 8, "disagree": 0, "too_close_to_tell": 2}, "mean_difference": 0.086, "mean_absolute_difference_as_percent_of_the_mean_size": 1.1, "mean_absolute_difference_in_changes_between_members_as_percent_of_their_mean_size": 88.2}, "CCSD(T) against ωB97M-V": {"on_each_member's_sign": {"agree": 4, "disagree": 0}, "on_each_pair's_order": {"agree": 6, "disagree": 0}, "mean_difference": 0.133, "mean_absolute_difference_as_percent_of_the_mean_size": 1.7, "mean_absolute_difference_in_changes_between_members_as_percent_of_their_mean_size": 36.9}}}, {"quantity": "the adiabatic electron affinity, in eV", "methods_and_checks": ["Single points in PySCF, in a triple-zeta basis with diffuse functions (quadruple zeta for CCSD(T)), on ωB97X-D3(BJ) structures, with a shared spin–orbit shift and, unless the value is vertical, zero-point energy. A member may never have been made. Each ion has the lowest form that any start reached. Other isomers weren't searched for, and may lie lower. The check that follows covers only the members that are marked as within it. On 36 measured adiabatic electron affinities of transition metals' compounds (mostly oxides and carbonyls, with only two halides), ωB97M-V is off by a mean of 0.20 eV (9.8%), which passes the limit of 12% that was set beforehand, as do its trends."], "members": [{"member": "MoBr", "ωB97M-V": 1.24, "PBE0-D3(BJ)": 1.26, "r²SCAN-D4": 1.31, "B2GP-PLYP-D3(BJ)": 1.2, "CCSD(T)": 1.36}, {"member": "MoBr(CO)", "ωB97M-V": 1.39, "PBE0-D3(BJ)": 1.53, "r²SCAN-D4": 1.57, "B2GP-PLYP-D3(BJ)": 1.4, "CCSD(T)": 1.56}, {"member": "MoBr(CO)2", "note": "The methods disagree on the spin of MoBr(CO)2: the doublet is lower in B2GP-PLYP-D3(BJ), by up to 0.06 eV. The relaxed MoBr(CO)2 is taken as the quartet in every method.", "ωB97M-V": 2.33, "PBE0-D3(BJ)": 2.5, "r²SCAN-D4": 2.59, "B2GP-PLYP-D3(BJ)": 2.74, "CCSD(T)": 2.62}, {"member": "MoBr(CO)3", "ωB97M-V": 3.26, "PBE0-D3(BJ)": 3.47, "r²SCAN-D4": 3.54, "B2GP-PLYP-D3(BJ)": 3.72, "CCSD(T)": 3.6}, {"member": "MoBr(CO)4", "ωB97M-V": 3.3, "PBE0-D3(BJ)": 3.54, "r²SCAN-D4": 3.62, "B2GP-PLYP-D3(BJ)": 3.75}], "agreement": {"margin": 0.05, "all methods": {"on_each_member's_sign": {"agree": 5, "disagree": 0}, "on_each_pair's_order": {"agree": 9, "disagree": 0, "too_close_to_tell": 1}}, "PBE0-D3(BJ) against ωB97M-V": {"on_each_member's_sign": {"agree": 5, "disagree": 0}, "on_each_pair's_order": {"agree": 9, "disagree": 0, "too_close_to_tell": 1}, "mean_difference": 0.156, "mean_absolute_difference_as_percent_of_the_mean_size": 6.8, "mean_absolute_difference_in_changes_between_members_as_percent_of_their_mean_size": 8.5}, "r²SCAN-D4 against ωB97M-V": {"on_each_member's_sign": {"agree": 5, "disagree": 0}, "on_each_pair's_order": {"agree": 9, "disagree": 0, "too_close_to_tell": 1}, "mean_difference": 0.222, "mean_absolute_difference_as_percent_of_the_mean_size": 9.6, "mean_absolute_difference_in_changes_between_members_as_percent_of_their_mean_size": 10.0}, "B2GP-PLYP-D3(BJ) against ωB97M-V": {"on_each_member's_sign": {"agree": 5, "disagree": 0}, "on_each_pair's_order": {"agree": 9, "disagree": 0, "too_close_to_tell": 1}, "mean_difference": 0.258, "mean_absolute_difference_as_percent_of_the_mean_size": 11.9, "mean_absolute_difference_in_changes_between_members_as_percent_of_their_mean_size": 24.0}, "CCSD(T) against ωB97M-V": {"on_each_member's_sign": {"agree": 4, "disagree": 0}, "on_each_pair's_order": {"agree": 6, "disagree": 0}, "mean_difference": 0.23, "mean_absolute_difference_as_percent_of_the_mean_size": 11.2, "mean_absolute_difference_in_changes_between_members_as_percent_of_their_mean_size": 11.1}}}, {"quantity": "the peak of the total cross section for ionisation by electrons, in Å²", "methods_and_checks": ["The binary-encounter-Bethe (BEB) model, on PySCF's Hartree–Fock orbitals with its threshold moved to DFT's ionisation energy, or on G₀W₀'s levels from ωB97X-D3(BJ). Both have core potentials beyond Ne. On 1 measured peak cross section of a transition metal's compound, BEB on Hartree–Fock's levels is off by 0.30 Å² (2.0%), but that is too few to judge."], "members": [{"member": "MoBr", "BEB on Hartree–Fock's levels": 10.3, "BEB on G₀W₀'s levels": 11.7}, {"member": "MoBr(CO)", "BEB on Hartree–Fock's levels": 11.9, "BEB on G₀W₀'s levels": 13.5}, {"member": "MoBr(CO)2", "note": "The methods disagree on the spin of MoBr(CO)2: the doublet is lower in B2GP-PLYP-D3(BJ), by up to 0.06 eV. The relaxed MoBr(CO)2 is taken as the quartet in every method.", "BEB on Hartree–Fock's levels": 13.6, "BEB on G₀W₀'s levels": 15.9}, {"member": "MoBr(CO)3", "BEB on Hartree–Fock's levels": 15.7, "BEB on G₀W₀'s levels": 18.5}, {"member": "MoBr(CO)4", "BEB on Hartree–Fock's levels": 18.3, "BEB on G₀W₀'s levels": 21.7}], "agreement": {"BEB on G₀W₀'s levels against BEB on Hartree–Fock's levels": {"on_each_member's_sign": {"agree": 5, "disagree": 0}, "on_each_pair's_order": {"agree": 10, "disagree": 0}, "mean_difference": 2.3, "mean_absolute_difference_as_percent_of_the_mean_size": 16.5, "mean_absolute_difference_in_changes_between_members_as_percent_of_their_mean_size": 26.3}}}, {"quantity": "the mean static electronic polarisability, in Å³", "methods_and_checks": ["ωB97M-V without its VV10 term, in PySCF, with all electrons in x2c-TZVPPall and diffuse functions. The polarisability is the electronic part alone, from the dipole in small static fields. The check that follows covers only the members that are marked as within it. On 16 measured polarisabilities (of hydrides, halides, three metallocenes and OsO4), ωB97M-V is off by a mean of 0.31 Å³ (3.6%), which passes the limit of 6% that was set beforehand, as do its trends."], "members": [{"member": "MoBr", "ωB97M-V": 11.2}, {"member": "MoBr(CO)", "ωB97M-V": 13.1}, {"member": "MoBr(CO)2", "note": "The methods disagree on the spin of MoBr(CO)2: the doublet is lower in B2GP-PLYP-D3(BJ), by up to 0.06 eV. The relaxed MoBr(CO)2 is taken as the quartet in every method.", "ωB97M-V": 14.8}, {"member": "MoBr(CO)3", "ωB97M-V": 16.8}, {"member": "MoBr(CO)4", "ωB97M-V": 19.9}]}]}